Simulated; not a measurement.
{"formula": "HfO2", "space_group": "Pca2_1", "property": "core-level shift in X-ray photoemission", "of": {"line": "Hf 4f", "reference": "hafnium, in space group 194"}, "method": {"name": "r²SCAN without spin–orbit coupling, with a core electron taken out of one atom in a supercell of 48 atoms, and the valence electrons relaxed (ΔSCF). Our own script subtracts the reference crystal's result", "program": "VASP 6.6.1, with our DFT code and pydefect 0.10.1 for a charged supercell's images", "known_error": "In our tests on 16 lines of oxides with a gap, 11 shifts were 0.4 to 1.5 eV above the measured ones, by 1.1 on average, and the others, which were Ti's and those of the narrow-gap Bi₂O₂Se, were up to 0.8 below them."}, "notes": ["The hole leaves the supercell charged. The screening part includes a correction of +0.55 eV for its periodic images, with the electrons' permittivity of 4.6 to 4.8 that our DFT code gives in r²SCAN.", "Counted from the valence band's top, as the known error's measurements of such crystals are too, a shift tells as much of that top as of the atom's charge. Counted from the Fermi level, as most spectra are, the line would lie higher by up to that top's real distance from the conduction band. The top is r²SCAN's, whose error differs between kinds of state, so a small shift between two crystals with unlike tops may be the functional's.", "A positive shift is a higher binding energy than the reference's. The initial-state part is from the level's depth in the ground state, and the screening part is positive where the hole is screened less well than in the reference. Satellites, vibrations and surfaces are left out.", "The level's depth is from the crystal's own cell, and the screening part from two runs of the supercell with the same settings, with the hole and without. There the hole's atom is a species of its own, and the others may have softer PAW files.", "The reference was calculated at its measured structure.", "The remaining notes are on the crystal's structure and ground state.", "The gap in r²SCAN is typically 20 to 30% too narrow, by our tests."], "values": {"binding_energy_from_the_valence_band_top_eV": 14.37, "binding_energy_shift_eV": 0.17, "initial_state_part_eV": -1.75, "screening_part_eV": 1.92, "counted_from": "the valence band's top", "reference_counted_from": "the Fermi level"}, "structure": {"cell": {"a": 5.247, "b": 5.031, "c": 5.06}, "sites": [["Hf", "4a", 0.0325, 0.233, 0], ["O", "4a", 0.133, 0.43, 0.3602], ["O", "4a", 0.2321, 0.9611, 0.7499]], "relaxed_in": "r²SCAN", "starting_structure": "a calculated one from the Materials Project"}, "ground_state": {"method": "r²SCAN", "program": "our DFT code", "energy_above_hull_meV_per_atom": 20, "magnetic_order": "none"}, "notes_on_the_results": {"notes": ["The remaining notes are on the crystal's structure and ground state.", "The crystal lies 20 meV per atom above another structure of this formula, a measured one (COD 1528988) in space group P2_1/c."]}, "run_times": {"this_property": ["Our DFT code, r²SCAN DFPT permittivity and Born charges with their ground state (12 atoms, 96 k-points, further k-points of its own for the field's response): 10 s on 16 vCPUs (AMD EPYC).", "pydefect, image-charge correction: 2 s on 4 vCPUs (AMD EPYC).", "Its runs, timed or not, include those on its reference."]}}